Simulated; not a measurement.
{"step": "C–H → bare C + H in a nearby bond, in a cell of charge −1", "site": "a dangling bond on C, backed by three Si", "place": "0.8 Å into the 4H-SiC from interface 2, the C face, (000-1), of 4H-SiC under SiO₂", "stack": "SiO₂ on the polar faces of 4H-SiC", "series": ["H that leaves one passivated site, to end in a nearby bond (at H185, a dangling bond on C, backed by three Si) in a stack of SiO₂ on the polar faces of 4H-SiC, by the charge", "the step X–H → bare X + H in a nearby bond, in a cell of charge −1 (X is the site's own atom), at the dangling bonds in a stack of SiO₂ on the polar faces of 4H-SiC"], "model": "The clean cell has 282 atoms and is 11.1 × 11.1 Å in the plane. It repeats 15 Å of 4H-SiC and 11 Å of amorphous SiO₂, with no vacuum. In the plane the 4H-SiC has r²SCAN's lattice constant (a = 3.078 Å). The film is one small, fully bonded network of about 2.2 g/cm³, which stands in for the glass. Interface 1 has 11 Si–O bonds to the film, with one C adatom on three Si. Interface 2 has eight C–Si and three C–O bonds to the film. The cell is one of 48 networks that were annealed by switching bonds under a model of springs, with eight H atoms on chosen sorts of site. The learned potential PET-MAD relaxed the lowest, and r²SCAN chose among eight for a low energy, a clean gap, a small field in the channel and a usual density. The cell was aged until 47 anneals and pushes with PET-MAD proposed nothing that r²SCAN put 0.01 eV lower. r²SCAN then relaxed its atoms and its period. A real interface has many local structures, and this is only one.", "method": "Plane-wave PAW DFT in our DFT code, with waves that fade out about a cutoff of 510 eV and end at 561, the one k-point (¼, ¼, ¼) and 0.01 eV of Gaussian smearing. A model of springs sketched routes for this step, with its possible partners and the sides from which they meet. A learned potential followed those, and proposed 4 routes. The meta-GGA r²SCAN took a single point at each one's top, and relaxed the ends of the lowest 1, with all atoms free in a fixed lattice. It ran a climbing-image nudged elastic band of five inner images on 1 of them. The screened hybrid HSE06 then relaxed that route's ends and band again. The values in the double range-separated hybrid HISS are single points on HSE06's structures. A charge's periodic images are removed by this study's own solution of Komsa and Pasquarello's model for layered dielectrics. A band edge is the bulk's in the same functional, lined up by the potential in its layer. Every functional's start, top and end were solved with a search for lower electronic states. This is one step at one site of one model, and another mechanism can be lower. The energies have no vibrations, tunnelling or temperature.", "known_errors": "Against 10 measured activation energies of H₂'s reaction with dangling bonds and of the H's loss, with zero-point terms, HSE06 was 0.35 eV off on average (16% of their size). That missed our marks, but beat predicting no change between like cases. The others' mean misses were: HISS 0.36 eV (17%), r²SCAN 0.39 eV (18%). At the Si and Ge of a channel, its barriers counted from H₂ in the gas were on average 0.33 eV too low (21%), and its energies to free an H atom 0.48 eV too high (18%). Some of the measured barriers count from H₂ dissolved in the oxide, which could move that first error by 0.1 eV (6%) either way. Those are all in Si, SiGe, SiC or SiO₂, and no other material's, passivant's or step's energy was checked. This stack's HSE06 barrier for holes from 4H-SiC into amorphous SiO₂, at its (0001) face, is 0.64 eV (23%) under the median of 4 laboratories' measurements, which span 1.1 eV. This stack's HSE06 barrier for electrons from the valence edge of 4H-SiC into amorphous SiO₂, at its (0001) face, is 0.72 eV (12%) under one laboratory's measurement. In 162 cases drawn at random, a wider search from another seed found a top over 0.1 eV lower in r²SCAN for 11, by up to 1.05 eV (65% of its barrier). In 124 cases, VASP's r²SCAN barrier on the same structures differed by 0.01 eV on average (0.9%).", "notes": ["In HSE06 and r²SCAN H283 ends on C3 alone, and not midway in a bond."], "conventions": "The reaction energy is the end's less the start's. Each is this route's own local minimum, with the reactants or the products side by side, and their lowest form can lie well under it. Atoms keep their numbers in the clean stack, but for added ones and the site's own H, which follow those, and z runs across the layers. Each near atom is given in one periodic image, so a bond may cross the cell's edge. An IAO charge is an atom's charge in our DFT code's intrinsic atomic orbitals. This thin cell's gap is wider than the bulk's, so it can hold a carrier on atoms that it would leave in a thick layer.", "bonds_in_HSE06": {"broken": ["C4–H283"], "formed": ["C3–H283"]}, "barrier_eV": {"HSE06": 2.93, "HISS": 3.21, "r²SCAN": 2.83}, "reverse_barrier_eV": {"HSE06": 2.22, "HISS": 2.52, "r²SCAN": 2.09}, "reaction_energy_eV": {"HSE06": 0.71, "HISS": 0.69, "r²SCAN": 0.74}, "eV over the neutral passivated site alone and an electron at the conduction edge of 4H-SiC": {"start": {"HSE06": 0.3, "HISS": 0.08, "r²SCAN": 0.13}, "top": {"HSE06": 3.24, "HISS": 3.29, "r²SCAN": 2.96}, "end": {"HSE06": 1.01, "HISS": 0.77, "r²SCAN": 0.87}}, "agreement_of_the_functionals": {"spread_of_the_barrier": "0.38 eV, or 13% of HSE06's barrier", "all_give_the_reaction_energy_one_sign": true}, "paths": {"HSE06": {"distance_along_it_angstrom": [0.0, 0.51, 1.12, 1.66, 2.12, 2.56, 2.99], "uncorrected_energy_eV": [0.0, 0.25, 1.33, 2.92, 1.57, 0.87, 0.7], "lengths_angstrom": {"C3–H283": [3.26, 2.84, 2.18, 1.57, 1.15, 1.1, 1.09], "C4–H283": [1.09, 1.1, 1.16, 1.64, 2.15, 2.61, 2.94], "Si18–H283": [2.42, 2.21, 1.89, 1.79, 1.89, 2.12, 2.31]}}, "r²SCAN": {"distance_along_it_angstrom": [0.0, 0.51, 1.11, 1.66, 2.13, 2.53, 2.97], "uncorrected_energy_eV": [0.0, 0.25, 1.31, 2.82, 1.55, 0.92, 0.74], "lengths_angstrom": {"C3–H283": [3.27, 2.84, 2.2, 1.58, 1.15, 1.1, 1.09], "C4–H283": [1.1, 1.1, 1.16, 1.64, 2.17, 2.58, 2.93], "Si18–H283": [2.42, 2.21, 1.88, 1.77, 1.89, 2.1, 2.3]}}}, "hydrogen's_vibrations_in_r²SCAN": {"moving_atoms_with_all_others_held": ["H283"], "harmonic_modes_per_cm": {"start": [915, 927, 2934], "top": ["1910i", 1065, 1429], "end": [956, 1125, 2939]}, "zero_point_energy_to_add_eV": {"barrier": {"H": -0.141, "D": -0.1}, "reverse_barrier": {"H": -0.157, "D": -0.111}, "reaction_energy": {"H": 0.015, "D": 0.011}}}, "rates": {"about": "Estimates as (kT/h) exp(−barrier/kT), with any zero-point term above, and with no entropy or tunnelling. They are for atoms that already lie as at that end, so the supply of a reactant isn't in them. A barrier under 0.15 eV has none, nor has a path with no top between its ends, or an end that is held or that lies over a dip. The isotope ratio is from the harmonic partition functions of the modes above. An error of 0.1 eV is a factor of 18 at 125 °C, and of 6 at 400 °C.", "forward at 125 °C": {"log10_per_second": {"HSE06": -22.4, "HISS": -25.9, "r²SCAN": -21.1}, "spread_in_decades": 4.8, "rate_over_that_with_D_for_every_moving_H": 3.5}, "forward at 400 °C": {"log10_per_second": {"HSE06": -7.7, "HISS": -9.8, "r²SCAN": -7.0}, "spread_in_decades": 2.8, "rate_over_that_with_D_for_every_moving_H": 2.2}, "reverse at 125 °C": {"log10_per_second": {"HSE06": -13.2, "HISS": -17.0, "r²SCAN": -11.5}, "spread_in_decades": 5.5, "rate_over_that_with_D_for_every_moving_H": 3.9}, "reverse at 400 °C": {"log10_per_second": {"HSE06": -2.3, "HISS": -4.5, "r²SCAN": -1.3}, "spread_in_decades": 3.2, "rate_over_that_with_D_for_every_moving_H": 2.3}}, "electrons_in_HSE06": {"gap of 4H-SiC, eV": 3.13, "start": {"iao_charges": {"H283": 0.2, "C4": -1.0, "C3": -0.9, "Si18": 1.08}, "hirshfeld_spins": {"C3": 0.54, "C32": 0.09}, "localised orbitals over the valence edge of 4H-SiC": [{"eV": 0.84, "spin": "down", "filling": 1.0, "largest_shares": {"C32": 0.4, "C3": 0.08}}, {"eV": 1.27, "spin": "up", "filling": 1.0, "largest_shares": {"C32": 0.32, "C3": 0.27}}, {"eV": 3.48, "spin": "down", "filling": 0.0, "largest_shares": {"C3": 0.47, "C32": 0.08}}]}, "top": {"iao_charges": {"H283": 0.18, "C4": -0.97, "C3": -0.91, "Si18": 1.1}, "hirshfeld_spins": {"C3": 0.3, "C4": 0.28, "C32": 0.09}, "localised orbitals over the valence edge of 4H-SiC": [{"eV": 0.82, "spin": "down", "filling": 1.0, "largest_shares": {"C32": 0.36, "C4": 0.07}}, {"eV": 0.85, "spin": "up", "filling": 1.0, "largest_shares": {"C32": 0.35, "C3": 0.11, "C4": 0.07}}, {"eV": 2.25, "spin": "down", "filling": 0.0, "largest_shares": {"C3": 0.25, "C4": 0.24, "H283": 0.08, "C32": 0.08}}]}, "end": {"iao_charges": {"H283": 0.2, "C4": -0.84, "C3": -1.02, "Si18": 1.09}, "hirshfeld_spins": {"C4": 0.6}, "localised orbitals over the valence edge of 4H-SiC": [{"eV": 0.13, "spin": "up", "filling": 1.0, "largest_shares": {"C4": 0.22, "C33": 0.06, "C36": 0.05, "C45": 0.05}}, {"eV": 2.69, "spin": "down", "filling": 0.0, "largest_shares": {"C4": 0.56}}]}}, "ends_in_HSE06": {"start": [{"atom": "H283", "bonds_angstrom": {"C4": 1.095}}, {"atom": "C4", "bonds_angstrom": {"H283": 1.095, "Si30": 1.861, "Si21": 1.87, "Si18": 1.87}, "bond_angles_degrees": [106.7, 108.8, 109.0, 110.4, 110.5, 111.3]}, {"atom": "C3", "bonds_angstrom": {"Si20": 1.81, "Si17": 1.811, "Si18": 1.813}, "bond_angles_degrees": [117.3, 119.9, 122.5]}, {"atom": "Si18", "bonds_angstrom": {"C3": 1.813, "C33": 1.854, "C4": 1.87, "C14": 1.884}, "bond_angles_degrees": [104.8, 109.0, 109.8, 110.0, 111.0, 112.2]}], "end": [{"atom": "H283", "bonds_angstrom": {"C3": 1.093}}, {"atom": "C4", "bonds_angstrom": {"Si30": 1.83, "Si21": 1.844, "Si18": 1.845}, "bond_angles_degrees": [114.0, 114.7, 115.9]}, {"atom": "C3", "bonds_angstrom": {"H283": 1.093, "Si20": 1.824, "Si18": 1.827, "Si17": 1.868}, "bond_angles_degrees": [98.0, 101.5, 101.6, 115.1, 115.4, 120.0]}, {"atom": "Si18", "bonds_angstrom": {"C3": 1.827, "C4": 1.845, "C33": 1.855, "C14": 1.885}, "bond_angles_degrees": [105.3, 108.4, 108.9, 110.6, 111.5, 112.1]}]}, "near_atoms_in_HSE06_angstrom": {"start": {"H283": [-0.54, 1.39, -0.37], "C3": [0.36, -1.47, 0.93], "C4": [-0.52, 1.45, 0.72], "Si18": [-0.91, -0.26, 1.37], "O273": [1.21, 0.3, -1.99], "O271": [-2.3, -0.81, -0.73], "Si20": [2.09, -0.97, 1.17], "Si21": [1.19, 1.98, 1.26], "C8": [2.47, 0.78, 0.56], "C14": [-2.58, -0.81, 0.68], "O256": [-0.25, -2.66, -1.18], "Si214": [-1.54, -1.85, -1.74], "Si17": [-0.11, -3.15, 0.45], "O261": [-1.05, -0.84, -2.91], "Si30": [-1.82, 2.67, 1.28], "C33": [-0.93, -0.24, 3.22], "C35": [2.1, -0.98, 3.09], "Si51": [0.8, 0.24, 3.76], "C36": [1.21, 1.98, 3.14], "O282": [-2.27, 2.88, -1.74], "O251": [0.08, 3.9, -1.77], "C32": [-0.07, -3.2, 3.18], "C45": [-1.8, 2.7, 3.16], "Si58": [-1.31, -2.01, 3.76], "Si59": [-2.21, 0.98, 3.79], "Si198": [-1.4, 4.18, -1.2], "C1": [-1.39, 4.37, 0.65]}, "top, those over 0.1 Å from the start": {"H283": [0.0, 0.0, 0.0], "C3": [0.34, -1.31, 0.8], "C4": [-0.48, 1.36, 0.77], "Si18": [-0.95, -0.25, 1.49]}, "end, those over 0.1 Å from the start": {"H283": [0.45, -1.01, -0.35], "C3": [0.39, -1.36, 0.69], "C4": [-0.52, 1.48, 0.88], "O256": [-0.33, -2.81, -1.23]}}, "run_times": ["r²SCAN relaxation in our DFT code (282 atoms): 48 s on 16 vCPUs (AMD EPYC).", "r²SCAN single point with a search for lower states in our DFT code, 4 runs (282 atoms): 100 to 269 s each on 16 vCPUs (AMD EPYC, Intel Xeon, Intel Xeon 6975P-C).", "sketches of the reaction's routes from a model of springs: 2 s on 2 vCPUs (AMD EPYC).", "searches for saddles and their ends with a learned potential, and not DFT (282 atoms): 133 s on one shared H100.", "r²SCAN single point in our DFT code, 4 runs (282 atoms): 80 to 117 s each on 16 vCPUs (AMD EPYC, Intel Xeon).", "r²SCAN relaxation of a reaction's end in our DFT code, 2 runs (282 atoms): 86 to 164 s each on 16 vCPUs (AMD EPYC 9R45, Intel Xeon).", "r²SCAN elastic band in our DFT code (282 atoms): 1,314 s on 16 vCPUs (AMD EPYC).", "HSE06 relaxation in our DFT code (282 atoms): 221 s on 16 vCPUs (AMD EPYC).", "HSE06 single point with a search for lower states in our DFT code (282 atoms): 29 s on one H200.", "HSE06 relaxation of a reaction's end in our DFT code, 2 runs (282 atoms): 617 to 971 s each on 16 vCPUs (AMD EPYC, AMD EPYC 9755).", "HSE06 elastic band in our DFT code (282 atoms): 6,418 s on 32 vCPUs (Intel Xeon).", "HSE06 single point with a search for lower states in our DFT code, 3 runs (282 atoms): 669 to 979 s each on 32 vCPUs (AMD EPYC, Intel Xeon).", "HISS single point with a search for lower states in our DFT code, 3 runs (282 atoms): 477 to 752 s each on 32 vCPUs (AMD EPYC).", "HISS single point with a search for lower states in our DFT code (282 atoms): 53 s on one H200.", "r²SCAN displacements of hydrogen in our DFT code, 3 runs (282 atoms): 252 to 349 s each on 16 vCPUs (AMD EPYC)."]}